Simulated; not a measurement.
{"formula": "Ca3SbBO3", "space_group": "P6_3/mmc", "property": "point defect", "of": {"defect": "Ca vacancy", "site": ["Ca", "4f", "1/3", "2/3", 0.6135]}, "method": {"name": "r²SCAN supercell at one k-point, searched from several starting structures in PBEsol, corrected for its size, and set against HSE06's band edges", "program": "VASP 6.6.1, with our DFT code for the band edges and the permittivity, and pydefect 0.10.1 for the correction", "known_error": "This sort of defect wasn't checked systematically, but donors' levels deeper than 0.1 eV were 0.4 eV from measured ones on average, and anion vacancies' 0.6 eV, and localised holes were up to 0.8 eV too deep; formation energies were 0.5 eV off for Schottky and Frenkel pairs, nearly all in halides, and a like calculation of neutral oxygen vacancies was 0.8 eV off."}, "notes": ["The remaining notes are on the crystal's structure and ground state.", "The gap in r²SCAN is typically 20 to 30% too narrow, by our tests.", "With spin–orbit coupling a gap in r²SCAN is usually too narrow, so it needn't be nearer the real one than the gap without."], "caution": "Some of these results are doubtful; see the notes after them.", "structure": {"cell": {"a": 5.132, "c": 12.781}, "sites": [["Ca", "2b", 0, 0, 0.25], ["Ca", "4f", "1/3", "2/3", 0.6135], ["Sb", "2a", 0, 0, 0], ["B", "2c", "1/3", "2/3", 0.25], ["O", "6h", 0.4879, 0.9758, 0.25]], "relaxed_in": "r²SCAN", "starting_structure": "a calculated one, made by putting other elements into a structure from the Materials Project or the Crystallography Open Database and relaxing it with the learned potential PET-OMat"}, "values": {"host_band_gap_eV": 2.89, "stable_charges": [0, -1, -2], "further_charges_may_be_stable": true, "transition_levels": [{"charges": "0/-1", "above_valence_band_eV": null, "below_conduction_band_eV": null}, {"charges": "-1/-2", "above_valence_band_eV": 1.12, "below_conduction_band_eV": 1.77, "kind": "hole localised at the defect"}], "formation_energy_with_fermi_level_at_valence_band_top_eV": {"0": null, "-1": 2.54, "-2": 3.66}, "formation_energy_with_fermi_level_in_mid_gap_eV": 0.77, "growth_for_these_energies": {"favours_the_defect": "most", "chemical_potentials_from_elements_at_0_K_eV": {"Ca": -2.34}, "in_equilibrium_with": ["elemental Sb", "solid Ca₃(BO₃)₂ from the Materials Project"]}, "opposite_growth": {"chemical_potentials_from_elements_at_0_K_eV": {"Ca": -1.41}, "in_equilibrium_with": ["solid CaB₆ from the Materials Project", "solid Ca₄Sb₂O from the Materials Project", "solid CaO from the Materials Project"], "adds_to_formation_energy_eV": 0.93}, "unpaired_electrons": {"-1": 1, "-2": 0}, "capture_of_a_carrier": {"charge_before": -1, "captures": "electron", "zero_phonon_line_eV": 1.77, "relaxation_energy_eV": 0.51, "mean_phonon_energy_meV": 52, "huang_rhys_factor": 9.8, "classical_barrier_to_nonradiative_capture_eV": 0.79, "emission_peak_if_radiative_eV": 1.27, "emission_width_at_300_K_eV": 0.44}}, "ground_state": {"method": "r²SCAN", "program": "our DFT code", "energy_above_hull_meV_per_atom": 0, "magnetic_order": "none"}, "notes_on_the_results": {"notes": ["Charges from +4 to −2 were calculated, in a supercell of 64 atoms whose images lie 10.3 Å apart. There, at one mean-value k-point, away from Γ, VASP relaxed 29 defect structures with PBEsol, and then, with r²SCAN, the best at each charge that the defect held. A relaxation stops, often at its first step in the second functional, once it is predicted to gain under 4 meV more in the first or 8 meV in the second, and that gain is counted. One that runs out of steps may have up to 50 meV left. The size correction (after Kumagai and Oba) uses a static permittivity of 10.0 to 13.8 by axis. Of two sites it is on the one that is lowest at a charge of −2, by 0.00 eV in PBEsol. Its other charges were started only there, and on another site its levels may differ.", "Aligned by the mean electrostatic potential, HSE06's valence-band top lies 0.21 eV below r²SCAN's, and its conduction-band bottom 0.16 eV above r²SCAN's, whose gap is 2.53 eV with the supercell's settings. These values leave out spin–orbit coupling, which narrows the ground state's gap by 0.16 eV. Unless it is said below, a deep level stays put while those edges move, so its depth changes by that edge's shift.", "The level (0/−1) isn't given: a further hole may well be held like the one before it, but this method can't show how deeply. At the level (−1/−2) the hole is localised on a single Sb (one with 7 Ca neighbours). Its energy is taken from the orbital that it empties, in the distorted cell with that orbital filled, since r²SCAN would spread it out, and moves with the valence-band top from r²SCAN to HSE06. It isn't known whether the defect can turn positive.", "At a charge of −2, its 3 nearest O (at first 2.36 Å away) move about 0.25 Å outwards. At a charge of −1 the defect has the localised hole. 49% of its orbital is on one Sb, with 29% in all on two more Sb and 7% on one Ca, up to 5.1 Å away. The first Sb's 7 bonds to Ca, of 3.12 to 3.27 Å, lengthen by between 0.04 and 0.10 Å.", "At a charge of −1 the defect can capture an electron from the conduction-band bottom, which frees 1.77 eV. The atoms then move, by 1.9 amu^½ Å in mass-weighted distance, and give 0.51 eV to phonons, so the emission peaks at 1.27 eV. Of that relaxation, 0.28 eV is the correction for the cell's size, mostly for the ions' polarisation beyond it. The motion and its forces are only those within the cell. By the forces that set off that motion, the phonons' mean energy is 52 meV, and so the Huang–Rhys factor is 9.8. That makes the band 0.38 eV wide at half its height in the cold, and 0.44 eV at 300 K. The two states' parabolas cross 0.79 eV up, which is the classical barrier to capture without light. Any error in HSE06's gap passes into these energies. Stiff modes rule the phonons' mean energy, so the Huang–Rhys factor is a lower bound. In our tests in GaN, this method's emission peaks were 0.15 to 0.9 eV too low.", "At a charge of +3, +2 and +1 at least one starting structure didn't settle, or rearranged the whole cell, and is left out. At a charge of 0 or above, the vacancy's holes can bond the anions around it in many ways. So further starting structures brought those anions together, or moved one towards the empty site. The most promising new structures, if any, were also relaxed in r²SCAN, and count where it finds them clearly lower. A still lower one isn't ruled out.", "These further numbers aren't settled. States at a charge of +2 and 0 aren't counted, since this method can't put a further, loosely held hole on the same footing as the trapped first one. If they are counted, then by r²SCAN's own states, at +4, +3, +2, 0, −1 and −2, without the trapped one, (0/−1) lies 0.30 eV inside the valence band, and (+2/−1) lies 0.08 eV above the valence-band top. A carrier in a wide orbital is counted from its band edge there, and moves with it from r²SCAN to HSE06. The energy of so spread a hole depends on the cell. At its one k-point, the perfect crystal's highest filled level lies 0.13 eV below the valence-band top.", "By this method a hole also traps itself in the perfect crystal, by perhaps 0.22 eV, so no more than the rest of its depth binds it to the defect.", "These numbers aren't settled, and are only for information. With the Fermi level at the valence-band top, the formation energy came out at 2.43 eV or less at a charge of 0. A bound isn't a run's energy, but that of the next charge with a weakly bound carrier added.", "O₂ is taken as no richer than at 1000 K and 1 bar, and all else is at 0 K. With the Fermi level less than 1.06 eV below the conduction-band bottom its energy is below zero, so it would form until it had pushed the Fermi level back.", "HSE06 often makes so wide a gap too narrow, by a few tenths of an eV or, in the widest, by over 2 eV, so levels may lie further from one edge or both than is given, and one just inside the true gap may be missed. The edges' error also passes into the formation energies of charged states, and of those with a shallow or localised carrier."]}, "run_times": {"this_property": ["Our DFT code, r²SCAN single point (16 atoms, 50 k-points): 10 s on 4 vCPUs (Intel Xeon).", "Our DFT code, HSE06 single point with band energies (16 atoms, 50 k-points, bands at 1 k-point): 49 s on 16 vCPUs (Intel Xeon).", "Our DFT code, r²SCAN single point with band energies (16 atoms, 108 k-points, bands at 4 k-points): 16 s on 4 vCPUs (Intel Xeon).", "Our DFT code, r²SCAN DFPT Γ-point phonons, permittivity and Born charges with their ground state (16 atoms, 81 k-points, further k-points of its own for the field's response): 46 s on 16 vCPUs (AMD EPYC).", "pydefect, finite-size charge corrections, 32 runs: 2 to 9 s each on 4 vCPUs, summing to 95 s.", "Its runs, timed or not, include those on the perfect crystal, and any on an element, but not those behind its hull of competing phases."]}}